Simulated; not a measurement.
{"series": "A molecule breaks one of a surface atom's bonds (the etchant: HF; the surface: Ge(100)-(2×1), with one OH and one H on each dimer, and every OH on the same side of the row; the site: 2; the bond: to *Ge (a back bond); the atom's end groups: (OH); the atom's bonds to the solid: 3)", "what_changes": "the proton's relay", "about": "These values are gathered from the members' own records, and the series may have further members that aren't given here. A pair of members is compared in the methods that have both. The methods disagree on it if two put it in opposite orders, each by more than any stated margin, and it's otherwise too close to tell if one is within that margin. Signs are counted likewise. A percentage is null where the mean size is within the margin. Agreement between methods doesn't show that they're right.", "quantities": [{"quantity": "the barrier from the lowest earlier minimum on the surface to the saddle, in eV", "methods_and_checks": [{"for": ["HF", "none"], "about": "Plane-wave PAW DFT on slabs in VASP 6.6.1, with no zero-point terms. A learned potential proposed the structures, r²SCAN+rVV10 converged them, and any other method is a single point on those. Where 17 saddles from the same search were set against experiments, mostly for small molecules on silicon and metals, r²SCAN+rVV10's energy from the gas was off by 0.38 eV on average (70% of their mean size), and too low in 16. Against seven measured activation energies of eliminations from silanes, halodisilanes and germanes in the gas, r²SCAN+rVV10 with zero-point terms was off by 0.18 eV on average (8%), and missed our mark on the changes between like reactions (0.28 eV off, or about 100% of their mean size). On those molecules ωB97M-V (7%) and CCSD(T) (5%) met our marks. The highest step of one atom's removal didn't predict the measured activation energies of eight whole etches of Si and SiO₂, and missed our mark. Three of those, all by halogens or their atoms, had a stage for which no path to a stable product was found, and the other five were off by 0.8 eV on average (about 80%). These checks, and any counts of repeated searches, are from calculations in our DFT code, another code. The quickest 26 of 28 steps that were searched afresh in both codes had the same sort of outcome, though in one a search found only a part of the path. Their r²SCAN+rVV10 barriers and other energies differed by a mean 0.018 eV (under 2%), and by at most 0.05 eV but for two reaction energies (0.13 and 0.28 eV), whose searches probably found different products. The other 2 weren't compared. RPBE has no dispersion term, so can put a state that dispersion binds, as it does a large adsorbed molecule, far too high. The methods' agreement is therefore also counted without it. A value “on a cluster” is a hybrid's on the slab, corrected to the named method on a cluster that is cut from it, and so isn't independent of that hybrid's."}, {"for": ["H₂O"], "about": "Plane-wave PAW DFT on slabs in VASP 6.6.1, with no zero-point terms. A learned potential proposed the structures, r²SCAN+rVV10 converged them, and any other method is a single point on those. Where 17 saddles from the same search were set against experiments, mostly for small molecules on silicon and metals, r²SCAN+rVV10's energy from the gas was off by 0.38 eV on average (70% of their mean size), and too low in 16. Against seven measured activation energies of eliminations from silanes, halodisilanes and germanes in the gas, r²SCAN+rVV10 with zero-point terms was off by 0.18 eV on average (8%), and missed our mark on the changes between like reactions (0.28 eV off, or about 100% of their mean size). On those molecules ωB97M-V (7%) and CCSD(T) (5%) met our marks. The highest step of one atom's removal didn't predict the measured activation energies of eight whole etches of Si and SiO₂, and missed our mark. Three of those, all by halogens or their atoms, had a stage for which no path to a stable product was found, and the other five were off by 0.8 eV on average (about 80%). These checks, and any counts of repeated searches, are from calculations in our DFT code, another code. The quickest 26 of 28 steps that were searched afresh in both codes had the same sort of outcome, though in one a search found only a part of the path. Their r²SCAN+rVV10 barriers and other energies differed by a mean 0.018 eV (under 2%), and by at most 0.05 eV but for two reaction energies (0.13 and 0.28 eV), whose searches probably found different products. The other 2 weren't compared. RPBE has no dispersion term, so can put a state that dispersion binds, as it does a large adsorbed molecule, far too high. The methods' agreement is therefore also counted without it."}], "members": [{"member": "HF", "note": "On its path the second molecule reacts by itself, and relays no proton, and the first only takes its place afterwards.", "r²SCAN+rVV10": 1.95, "HSE06-D3(BJ)": 2.15, "rev-vdW-DF2": 1.87, "RPBE": 2.01, "ωB97M-V on a cluster": 2.22}, {"member": "H₂O", "note": "A proton is held on the way by the surface's own O, so the surface helps this path as a base or a relay would. ", "r²SCAN+rVV10": 1.73, "HSE06-D3(BJ)": 1.98, "rev-vdW-DF2": 1.68, "RPBE": 1.83}, {"member": "none", "r²SCAN+rVV10": 1.84, "HSE06-D3(BJ)": 1.99, "rev-vdW-DF2": 1.74, "RPBE": 1.85, "ωB97M-V on a cluster": 2.01}], "agreement": {"margin": 0.03, "all methods but RPBE and ωB97M-V on a cluster": {"on_each_member's_sign": {"agree": 3, "disagree": 0}, "on_each_pair's_order": {"agree": 2, "disagree": 0, "too_close_to_tell": 1}}, "all methods": {"on_each_member's_sign": {"agree": 3, "disagree": 0}, "on_each_pair's_order": {"agree": 2, "disagree": 0, "too_close_to_tell": 1}}, "HSE06-D3(BJ) against r²SCAN+rVV10": {"on_each_member's_sign": {"agree": 3, "disagree": 0}, "on_each_pair's_order": {"agree": 2, "disagree": 0, "too_close_to_tell": 1}, "mean_difference": 0.2, "mean_absolute_difference_as_percent_of_the_mean_size": 10.9, "mean_absolute_difference_in_changes_between_members_as_percent_of_their_mean_size": 45.5}, "rev-vdW-DF2 against r²SCAN+rVV10": {"on_each_member's_sign": {"agree": 3, "disagree": 0}, "on_each_pair's_order": {"agree": 3, "disagree": 0}, "mean_difference": -0.0767, "mean_absolute_difference_as_percent_of_the_mean_size": 4.2, "mean_absolute_difference_in_changes_between_members_as_percent_of_their_mean_size": 22.7}, "RPBE against r²SCAN+rVV10": {"on_each_member's_sign": {"agree": 3, "disagree": 0}, "on_each_pair's_order": {"agree": 2, "disagree": 0, "too_close_to_tell": 1}, "mean_difference": 0.0567, "mean_absolute_difference_as_percent_of_the_mean_size": 3.1, "mean_absolute_difference_in_changes_between_members_as_percent_of_their_mean_size": 40.9}, "ωB97M-V on a cluster against r²SCAN+rVV10": {"on_each_member's_sign": {"agree": 2, "disagree": 0}, "on_each_pair's_order": {"agree": 1, "disagree": 0}, "mean_difference": 0.22, "mean_absolute_difference_as_percent_of_the_mean_size": 11.6, "mean_absolute_difference_in_changes_between_members_as_percent_of_their_mean_size": 90.9}}}, {"quantity": "the largest rise on the whole way from the reactants to the products, any desorption included, in eV", "methods_and_checks": [{"for": ["HF", "none"], "about": "Plane-wave PAW DFT on slabs in VASP 6.6.1, with no zero-point terms. A learned potential proposed the structures, r²SCAN+rVV10 converged them, and any other method is a single point on those. Where 17 saddles from the same search were set against experiments, mostly for small molecules on silicon and metals, r²SCAN+rVV10's energy from the gas was off by 0.38 eV on average (70% of their mean size), and too low in 16. Against seven measured activation energies of eliminations from silanes, halodisilanes and germanes in the gas, r²SCAN+rVV10 with zero-point terms was off by 0.18 eV on average (8%), and missed our mark on the changes between like reactions (0.28 eV off, or about 100% of their mean size). On those molecules ωB97M-V (7%) and CCSD(T) (5%) met our marks. The highest step of one atom's removal didn't predict the measured activation energies of eight whole etches of Si and SiO₂, and missed our mark. Three of those, all by halogens or their atoms, had a stage for which no path to a stable product was found, and the other five were off by 0.8 eV on average (about 80%). These checks, and any counts of repeated searches, are from calculations in our DFT code, another code. The quickest 26 of 28 steps that were searched afresh in both codes had the same sort of outcome, though in one a search found only a part of the path. Their r²SCAN+rVV10 barriers and other energies differed by a mean 0.018 eV (under 2%), and by at most 0.05 eV but for two reaction energies (0.13 and 0.28 eV), whose searches probably found different products. The other 2 weren't compared. RPBE has no dispersion term, so can put a state that dispersion binds, as it does a large adsorbed molecule, far too high. The methods' agreement is therefore also counted without it. A value “on a cluster” is a hybrid's on the slab, corrected to the named method on a cluster that is cut from it, and so isn't independent of that hybrid's."}, {"for": ["H₂O"], "about": "Plane-wave PAW DFT on slabs in VASP 6.6.1, with no zero-point terms. A learned potential proposed the structures, r²SCAN+rVV10 converged them, and any other method is a single point on those. Where 17 saddles from the same search were set against experiments, mostly for small molecules on silicon and metals, r²SCAN+rVV10's energy from the gas was off by 0.38 eV on average (70% of their mean size), and too low in 16. Against seven measured activation energies of eliminations from silanes, halodisilanes and germanes in the gas, r²SCAN+rVV10 with zero-point terms was off by 0.18 eV on average (8%), and missed our mark on the changes between like reactions (0.28 eV off, or about 100% of their mean size). On those molecules ωB97M-V (7%) and CCSD(T) (5%) met our marks. The highest step of one atom's removal didn't predict the measured activation energies of eight whole etches of Si and SiO₂, and missed our mark. Three of those, all by halogens or their atoms, had a stage for which no path to a stable product was found, and the other five were off by 0.8 eV on average (about 80%). These checks, and any counts of repeated searches, are from calculations in our DFT code, another code. The quickest 26 of 28 steps that were searched afresh in both codes had the same sort of outcome, though in one a search found only a part of the path. Their r²SCAN+rVV10 barriers and other energies differed by a mean 0.018 eV (under 2%), and by at most 0.05 eV but for two reaction energies (0.13 and 0.28 eV), whose searches probably found different products. The other 2 weren't compared. RPBE has no dispersion term, so can put a state that dispersion binds, as it does a large adsorbed molecule, far too high. The methods' agreement is therefore also counted without it."}], "members": [{"member": "HF", "note": "On its path the second molecule reacts by itself, and relays no proton, and the first only takes its place afterwards.", "r²SCAN+rVV10": 1.95, "HSE06-D3(BJ)": 2.15, "rev-vdW-DF2": 1.87, "RPBE": 2.01, "ωB97M-V on a cluster": 2.22}, {"member": "H₂O", "note": "A proton is held on the way by the surface's own O, so the surface helps this path as a base or a relay would. ", "r²SCAN+rVV10": 1.73, "HSE06-D3(BJ)": 1.98, "rev-vdW-DF2": 1.68, "RPBE": 1.83}, {"member": "none", "r²SCAN+rVV10": 1.84, "HSE06-D3(BJ)": 1.99, "rev-vdW-DF2": 1.74, "RPBE": 1.85, "ωB97M-V on a cluster": 2.01}], "agreement": {"margin": 0.03, "all methods but RPBE and ωB97M-V on a cluster": {"on_each_member's_sign": {"agree": 3, "disagree": 0}, "on_each_pair's_order": {"agree": 2, "disagree": 0, "too_close_to_tell": 1}}, "all methods": {"on_each_member's_sign": {"agree": 3, "disagree": 0}, "on_each_pair's_order": {"agree": 2, "disagree": 0, "too_close_to_tell": 1}}, "HSE06-D3(BJ) against r²SCAN+rVV10": {"on_each_member's_sign": {"agree": 3, "disagree": 0}, "on_each_pair's_order": {"agree": 2, "disagree": 0, "too_close_to_tell": 1}, "mean_difference": 0.2, "mean_absolute_difference_as_percent_of_the_mean_size": 10.9, "mean_absolute_difference_in_changes_between_members_as_percent_of_their_mean_size": 45.5}, "rev-vdW-DF2 against r²SCAN+rVV10": {"on_each_member's_sign": {"agree": 3, "disagree": 0}, "on_each_pair's_order": {"agree": 3, "disagree": 0}, "mean_difference": -0.0767, "mean_absolute_difference_as_percent_of_the_mean_size": 4.2, "mean_absolute_difference_in_changes_between_members_as_percent_of_their_mean_size": 22.7}, "RPBE against r²SCAN+rVV10": {"on_each_member's_sign": {"agree": 3, "disagree": 0}, "on_each_pair's_order": {"agree": 2, "disagree": 0, "too_close_to_tell": 1}, "mean_difference": 0.0567, "mean_absolute_difference_as_percent_of_the_mean_size": 3.1, "mean_absolute_difference_in_changes_between_members_as_percent_of_their_mean_size": 40.9}, "ωB97M-V on a cluster against r²SCAN+rVV10": {"on_each_member's_sign": {"agree": 2, "disagree": 0}, "on_each_pair's_order": {"agree": 1, "disagree": 0}, "mean_difference": 0.22, "mean_absolute_difference_as_percent_of_the_mean_size": 11.6, "mean_absolute_difference_in_changes_between_members_as_percent_of_their_mean_size": 90.9}}}, {"quantity": "the saddle's energy from the gas, in eV", "methods_and_checks": [{"for": ["HF", "none"], "about": "Plane-wave PAW DFT on slabs in VASP 6.6.1, with no zero-point terms. A learned potential proposed the structures, r²SCAN+rVV10 converged them, and any other method is a single point on those. Where 17 saddles from the same search were set against experiments, mostly for small molecules on silicon and metals, r²SCAN+rVV10's energy from the gas was off by 0.38 eV on average (70% of their mean size), and too low in 16. Against seven measured activation energies of eliminations from silanes, halodisilanes and germanes in the gas, r²SCAN+rVV10 with zero-point terms was off by 0.18 eV on average (8%), and missed our mark on the changes between like reactions (0.28 eV off, or about 100% of their mean size). On those molecules ωB97M-V (7%) and CCSD(T) (5%) met our marks. The highest step of one atom's removal didn't predict the measured activation energies of eight whole etches of Si and SiO₂, and missed our mark. Three of those, all by halogens or their atoms, had a stage for which no path to a stable product was found, and the other five were off by 0.8 eV on average (about 80%). These checks, and any counts of repeated searches, are from calculations in our DFT code, another code. The quickest 26 of 28 steps that were searched afresh in both codes had the same sort of outcome, though in one a search found only a part of the path. Their r²SCAN+rVV10 barriers and other energies differed by a mean 0.018 eV (under 2%), and by at most 0.05 eV but for two reaction energies (0.13 and 0.28 eV), whose searches probably found different products. The other 2 weren't compared. RPBE has no dispersion term, so can put a state that dispersion binds, as it does a large adsorbed molecule, far too high. The methods' agreement is therefore also counted without it. A value “on a cluster” is a hybrid's on the slab, corrected to the named method on a cluster that is cut from it, and so isn't independent of that hybrid's."}, {"for": ["H₂O"], "about": "Plane-wave PAW DFT on slabs in VASP 6.6.1, with no zero-point terms. A learned potential proposed the structures, r²SCAN+rVV10 converged them, and any other method is a single point on those. Where 17 saddles from the same search were set against experiments, mostly for small molecules on silicon and metals, r²SCAN+rVV10's energy from the gas was off by 0.38 eV on average (70% of their mean size), and too low in 16. Against seven measured activation energies of eliminations from silanes, halodisilanes and germanes in the gas, r²SCAN+rVV10 with zero-point terms was off by 0.18 eV on average (8%), and missed our mark on the changes between like reactions (0.28 eV off, or about 100% of their mean size). On those molecules ωB97M-V (7%) and CCSD(T) (5%) met our marks. The highest step of one atom's removal didn't predict the measured activation energies of eight whole etches of Si and SiO₂, and missed our mark. Three of those, all by halogens or their atoms, had a stage for which no path to a stable product was found, and the other five were off by 0.8 eV on average (about 80%). These checks, and any counts of repeated searches, are from calculations in our DFT code, another code. The quickest 26 of 28 steps that were searched afresh in both codes had the same sort of outcome, though in one a search found only a part of the path. Their r²SCAN+rVV10 barriers and other energies differed by a mean 0.018 eV (under 2%), and by at most 0.05 eV but for two reaction energies (0.13 and 0.28 eV), whose searches probably found different products. The other 2 weren't compared. RPBE has no dispersion term, so can put a state that dispersion binds, as it does a large adsorbed molecule, far too high. The methods' agreement is therefore also counted without it."}], "members": [{"member": "HF", "note": "On its path the second molecule reacts by itself, and relays no proton, and the first only takes its place afterwards.", "r²SCAN+rVV10": 0.25, "HSE06-D3(BJ)": 0.6, "rev-vdW-DF2": 0.24, "RPBE": 1.06, "ωB97M-V on a cluster": 0.68}, {"member": "H₂O", "note": "A proton is held on the way by the surface's own O, so the surface helps this path as a base or a relay would. ", "r²SCAN+rVV10": 0.11, "HSE06-D3(BJ)": 0.51, "rev-vdW-DF2": 0.14, "RPBE": 1.06}, {"member": "none", "r²SCAN+rVV10": 1.01, "HSE06-D3(BJ)": 1.25, "rev-vdW-DF2": 0.95, "RPBE": 1.4, "ωB97M-V on a cluster": 1.27}], "agreement": {"margin": 0.03, "all methods but RPBE and ωB97M-V on a cluster": {"on_each_member's_sign": {"agree": 3, "disagree": 0}, "on_each_pair's_order": {"agree": 3, "disagree": 0}}, "all methods": {"on_each_member's_sign": {"agree": 3, "disagree": 0}, "on_each_pair's_order": {"agree": 2, "disagree": 0, "too_close_to_tell": 1}}, "HSE06-D3(BJ) against r²SCAN+rVV10": {"on_each_member's_sign": {"agree": 3, "disagree": 0}, "on_each_pair's_order": {"agree": 3, "disagree": 0}, "mean_difference": 0.33, "mean_absolute_difference_as_percent_of_the_mean_size": 72.3, "mean_absolute_difference_in_changes_between_members_as_percent_of_their_mean_size": 17.8}, "rev-vdW-DF2 against r²SCAN+rVV10": {"on_each_member's_sign": {"agree": 3, "disagree": 0}, "on_each_pair's_order": {"agree": 3, "disagree": 0}, "mean_difference": -0.0133, "mean_absolute_difference_as_percent_of_the_mean_size": 7.3, "mean_absolute_difference_in_changes_between_members_as_percent_of_their_mean_size": 10.0}, "RPBE against r²SCAN+rVV10": {"on_each_member's_sign": {"agree": 3, "disagree": 0}, "on_each_pair's_order": {"agree": 2, "disagree": 0, "too_close_to_tell": 1}, "mean_difference": 0.717, "mean_absolute_difference_as_percent_of_the_mean_size": 156.9, "mean_absolute_difference_in_changes_between_members_as_percent_of_their_mean_size": 62.2}, "ωB97M-V on a cluster against r²SCAN+rVV10": {"on_each_member's_sign": {"agree": 2, "disagree": 0}, "on_each_pair's_order": {"agree": 1, "disagree": 0}, "mean_difference": 0.345, "mean_absolute_difference_as_percent_of_the_mean_size": 54.8, "mean_absolute_difference_in_changes_between_members_as_percent_of_their_mean_size": 22.4}}}, {"quantity": "the adsorption energy, in eV", "methods_and_checks": [{"for": ["HF", "none"], "about": "Plane-wave PAW DFT on slabs in VASP 6.6.1, with no zero-point terms. A learned potential proposed the structures, r²SCAN+rVV10 converged them, and any other method is a single point on those. Where 17 saddles from the same search were set against experiments, mostly for small molecules on silicon and metals, r²SCAN+rVV10's energy from the gas was off by 0.38 eV on average (70% of their mean size), and too low in 16. Against seven measured activation energies of eliminations from silanes, halodisilanes and germanes in the gas, r²SCAN+rVV10 with zero-point terms was off by 0.18 eV on average (8%), and missed our mark on the changes between like reactions (0.28 eV off, or about 100% of their mean size). On those molecules ωB97M-V (7%) and CCSD(T) (5%) met our marks. The highest step of one atom's removal didn't predict the measured activation energies of eight whole etches of Si and SiO₂, and missed our mark. Three of those, all by halogens or their atoms, had a stage for which no path to a stable product was found, and the other five were off by 0.8 eV on average (about 80%). These checks, and any counts of repeated searches, are from calculations in our DFT code, another code. The quickest 26 of 28 steps that were searched afresh in both codes had the same sort of outcome, though in one a search found only a part of the path. Their r²SCAN+rVV10 barriers and other energies differed by a mean 0.018 eV (under 2%), and by at most 0.05 eV but for two reaction energies (0.13 and 0.28 eV), whose searches probably found different products. The other 2 weren't compared. RPBE has no dispersion term, so can put a state that dispersion binds, as it does a large adsorbed molecule, far too high. The methods' agreement is therefore also counted without it. A value “on a cluster” is a hybrid's on the slab, corrected to the named method on a cluster that is cut from it, and so isn't independent of that hybrid's."}, {"for": ["H₂O"], "about": "Plane-wave PAW DFT on slabs in VASP 6.6.1, with no zero-point terms. A learned potential proposed the structures, r²SCAN+rVV10 converged them, and any other method is a single point on those. Where 17 saddles from the same search were set against experiments, mostly for small molecules on silicon and metals, r²SCAN+rVV10's energy from the gas was off by 0.38 eV on average (70% of their mean size), and too low in 16. Against seven measured activation energies of eliminations from silanes, halodisilanes and germanes in the gas, r²SCAN+rVV10 with zero-point terms was off by 0.18 eV on average (8%), and missed our mark on the changes between like reactions (0.28 eV off, or about 100% of their mean size). On those molecules ωB97M-V (7%) and CCSD(T) (5%) met our marks. The highest step of one atom's removal didn't predict the measured activation energies of eight whole etches of Si and SiO₂, and missed our mark. Three of those, all by halogens or their atoms, had a stage for which no path to a stable product was found, and the other five were off by 0.8 eV on average (about 80%). These checks, and any counts of repeated searches, are from calculations in our DFT code, another code. The quickest 26 of 28 steps that were searched afresh in both codes had the same sort of outcome, though in one a search found only a part of the path. Their r²SCAN+rVV10 barriers and other energies differed by a mean 0.018 eV (under 2%), and by at most 0.05 eV but for two reaction energies (0.13 and 0.28 eV), whose searches probably found different products. The other 2 weren't compared. RPBE has no dispersion term, so can put a state that dispersion binds, as it does a large adsorbed molecule, far too high. The methods' agreement is therefore also counted without it."}], "members": [{"member": "HF", "note": "On its path the second molecule reacts by itself, and relays no proton, and the first only takes its place afterwards.", "r²SCAN+rVV10": -1.7, "HSE06-D3(BJ)": -1.55, "rev-vdW-DF2": -1.63, "RPBE": -0.95, "ωB97M-V on a cluster": -1.54}, {"member": "H₂O", "r²SCAN+rVV10": -1.62, "HSE06-D3(BJ)": -1.48, "rev-vdW-DF2": -1.54, "RPBE": -0.77}, {"member": "none", "r²SCAN+rVV10": -0.83, "HSE06-D3(BJ)": -0.75, "rev-vdW-DF2": -0.79, "RPBE": -0.45, "ωB97M-V on a cluster": -0.74}], "agreement": {"margin": 0.03, "all methods but RPBE and ωB97M-V on a cluster": {"on_each_member's_sign": {"agree": 3, "disagree": 0}, "on_each_pair's_order": {"agree": 3, "disagree": 0}}, "all methods": {"on_each_member's_sign": {"agree": 3, "disagree": 0}, "on_each_pair's_order": {"agree": 3, "disagree": 0}}, "HSE06-D3(BJ) against r²SCAN+rVV10": {"on_each_member's_sign": {"agree": 3, "disagree": 0}, "on_each_pair's_order": {"agree": 3, "disagree": 0}, "mean_difference": 0.123, "mean_absolute_difference_as_percent_of_the_mean_size": 8.9, "mean_absolute_difference_in_changes_between_members_as_percent_of_their_mean_size": 8.0}, "rev-vdW-DF2 against r²SCAN+rVV10": {"on_each_member's_sign": {"agree": 3, "disagree": 0}, "on_each_pair's_order": {"agree": 3, "disagree": 0}, "mean_difference": 0.0633, "mean_absolute_difference_as_percent_of_the_mean_size": 4.6, "mean_absolute_difference_in_changes_between_members_as_percent_of_their_mean_size": 4.6}, "RPBE against r²SCAN+rVV10": {"on_each_member's_sign": {"agree": 3, "disagree": 0}, "on_each_pair's_order": {"agree": 3, "disagree": 0}, "mean_difference": 0.66, "mean_absolute_difference_as_percent_of_the_mean_size": 47.7, "mean_absolute_difference_in_changes_between_members_as_percent_of_their_mean_size": 54.0}, "ωB97M-V on a cluster against r²SCAN+rVV10": {"on_each_member's_sign": {"agree": 2, "disagree": 0}, "on_each_pair's_order": {"agree": 1, "disagree": 0}, "mean_difference": 0.125, "mean_absolute_difference_as_percent_of_the_mean_size": 9.9, "mean_absolute_difference_in_changes_between_members_as_percent_of_their_mean_size": 8.0}}}, {"quantity": "the reaction energy, in eV", "methods_and_checks": [{"for": ["HF", "none"], "about": "Plane-wave PAW DFT on slabs in VASP 6.6.1, with no zero-point terms. A learned potential proposed the structures, r²SCAN+rVV10 converged them, and any other method is a single point on those. Where 17 saddles from the same search were set against experiments, mostly for small molecules on silicon and metals, r²SCAN+rVV10's energy from the gas was off by 0.38 eV on average (70% of their mean size), and too low in 16. Against seven measured activation energies of eliminations from silanes, halodisilanes and germanes in the gas, r²SCAN+rVV10 with zero-point terms was off by 0.18 eV on average (8%), and missed our mark on the changes between like reactions (0.28 eV off, or about 100% of their mean size). On those molecules ωB97M-V (7%) and CCSD(T) (5%) met our marks. The highest step of one atom's removal didn't predict the measured activation energies of eight whole etches of Si and SiO₂, and missed our mark. Three of those, all by halogens or their atoms, had a stage for which no path to a stable product was found, and the other five were off by 0.8 eV on average (about 80%). These checks, and any counts of repeated searches, are from calculations in our DFT code, another code. The quickest 26 of 28 steps that were searched afresh in both codes had the same sort of outcome, though in one a search found only a part of the path. Their r²SCAN+rVV10 barriers and other energies differed by a mean 0.018 eV (under 2%), and by at most 0.05 eV but for two reaction energies (0.13 and 0.28 eV), whose searches probably found different products. The other 2 weren't compared. RPBE has no dispersion term, so can put a state that dispersion binds, as it does a large adsorbed molecule, far too high. The methods' agreement is therefore also counted without it. A value “on a cluster” is a hybrid's on the slab, corrected to the named method on a cluster that is cut from it, and so isn't independent of that hybrid's. A relay comes back unchanged, so it can't change this energy. Any differences here only show which forms of the surface and the product each case's search found."}, {"for": ["H₂O"], "about": "Plane-wave PAW DFT on slabs in VASP 6.6.1, with no zero-point terms. A learned potential proposed the structures, r²SCAN+rVV10 converged them, and any other method is a single point on those. Where 17 saddles from the same search were set against experiments, mostly for small molecules on silicon and metals, r²SCAN+rVV10's energy from the gas was off by 0.38 eV on average (70% of their mean size), and too low in 16. Against seven measured activation energies of eliminations from silanes, halodisilanes and germanes in the gas, r²SCAN+rVV10 with zero-point terms was off by 0.18 eV on average (8%), and missed our mark on the changes between like reactions (0.28 eV off, or about 100% of their mean size). On those molecules ωB97M-V (7%) and CCSD(T) (5%) met our marks. The highest step of one atom's removal didn't predict the measured activation energies of eight whole etches of Si and SiO₂, and missed our mark. Three of those, all by halogens or their atoms, had a stage for which no path to a stable product was found, and the other five were off by 0.8 eV on average (about 80%). These checks, and any counts of repeated searches, are from calculations in our DFT code, another code. The quickest 26 of 28 steps that were searched afresh in both codes had the same sort of outcome, though in one a search found only a part of the path. Their r²SCAN+rVV10 barriers and other energies differed by a mean 0.018 eV (under 2%), and by at most 0.05 eV but for two reaction energies (0.13 and 0.28 eV), whose searches probably found different products. The other 2 weren't compared. RPBE has no dispersion term, so can put a state that dispersion binds, as it does a large adsorbed molecule, far too high. The methods' agreement is therefore also counted without it. A relay comes back unchanged, so it can't change this energy. Any differences here only show which forms of the surface and the product each case's search found."}], "members": [{"member": "HF", "note": "On its path the second molecule reacts by itself, and relays no proton, and the first only takes its place afterwards. It's to the lowest product found, which is at another bond or site than the path. The path's own is -0.13 eV in r²SCAN+rVV10.", "r²SCAN+rVV10": -0.19, "HSE06-D3(BJ)": 0.06, "rev-vdW-DF2": -0.13, "RPBE": 0.26}, {"member": "H₂O", "note": "It's to the lowest product found, which is at another bond or site than the path. The path's own is -0.05 eV in r²SCAN+rVV10.", "r²SCAN+rVV10": -0.19, "HSE06-D3(BJ)": 0.07, "rev-vdW-DF2": -0.11, "RPBE": 0.31}, {"member": "none", "note": "It's to the lowest product found, which is at another bond or site than the path. The path's own is -0.13 eV in r²SCAN+rVV10. ", "r²SCAN+rVV10": -0.2, "HSE06-D3(BJ)": 0.05, "rev-vdW-DF2": -0.11, "RPBE": 0.29}], "agreement": {"margin": 0.03, "all methods but RPBE": {"on_each_member's_sign": {"agree": 0, "disagree": 3}, "on_each_pair's_order": {"agree": 0, "disagree": 0, "too_close_to_tell": 3}}, "all methods": {"on_each_member's_sign": {"agree": 0, "disagree": 3}, "on_each_pair's_order": {"agree": 0, "disagree": 0, "too_close_to_tell": 3}}, "HSE06-D3(BJ) against r²SCAN+rVV10": {"on_each_member's_sign": {"agree": 0, "disagree": 3}, "on_each_pair's_order": {"agree": 0, "disagree": 0, "too_close_to_tell": 3}, "mean_difference": 0.253, "mean_absolute_difference_as_percent_of_the_mean_size": 131.0, "mean_absolute_difference_in_changes_between_members_as_percent_of_their_mean_size": null}, "rev-vdW-DF2 against r²SCAN+rVV10": {"on_each_member's_sign": {"agree": 3, "disagree": 0}, "on_each_pair's_order": {"agree": 0, "disagree": 0, "too_close_to_tell": 3}, "mean_difference": 0.0767, "mean_absolute_difference_as_percent_of_the_mean_size": 39.7, "mean_absolute_difference_in_changes_between_members_as_percent_of_their_mean_size": null}, "RPBE against r²SCAN+rVV10": {"on_each_member's_sign": {"agree": 0, "disagree": 3}, "on_each_pair's_order": {"agree": 0, "disagree": 0, "too_close_to_tell": 3}, "mean_difference": 0.48, "mean_absolute_difference_as_percent_of_the_mean_size": 248.3, "mean_absolute_difference_in_changes_between_members_as_percent_of_their_mean_size": null}}}]}